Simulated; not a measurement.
{"formula": "SrMgCl4", "space_group": "I4_1/a", "property": "Bader charges", "method": {"name": "r²SCAN+rVV10, with Bader's analysis of the density", "program": "our DFT code", "known_error": "In our tests on over 100 crystals, our DFT code's and VASP's mean charges of an element differed by 0.01 e in the median, and by about 0.3 e at most, in perchlorates, where our DFT code's match a calculation with all the electrons."}, "notes": ["A Bader charge is not an oxidation state: in a salt it's usually smaller, and in an alloy it also counts how the atoms share the space.", "Our own script averages the atoms' charges, and gives any maximum of the density on a bond between two like atoms of a non-metal or metalloid to those atoms.", "The remaining notes are on the crystal's structure and ground state.", "The gap of a halide in r²SCAN+rVV10 is typically 25 to 35% too narrow, by our tests."], "values": {"mean_charges_e": {"Sr": 1.65, "Mg": 1.73, "Cl": -0.85}, "mean_basin_volumes_Å3": {"Sr": 18.3, "Mg": 6.0, "Cl": 32.3}}, "structure": {"origin_choice": 2, "cell": {"a": 6.585, "c": 14.195}, "sites": [["Sr", "4a", 0, 0.25, 0.125], ["Mg", "4b", 0, 0.25, 0.625], ["Cl", "16f", 0.1656, 0.0102, 0.2904]], "relaxed_in": "r²SCAN+rVV10", "starting_structure": "a calculated one, made by putting other elements into a structure from the Materials Project or the Crystallography Open Database and relaxing it with the learned potential PET-OMat"}, "ground_state": {"method": "r²SCAN+rVV10", "program": "our DFT code", "energy_above_hull_meV_per_atom": 32, "magnetic_order": "none"}, "run_times": {"this_property": ["Our DFT code, r²SCAN+rVV10 single point with Bader charges (12 atoms, 128 k-points): 35 s on 4 vCPUs (Intel Xeon)."]}}